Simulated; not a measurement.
{"formula": "Ca2AuIn8", "space_group": "P4/mmm", "property": "plasma frequency and Fermi velocity", "method": {"name": "r²SCAN", "program": "The DFT code and BoltzTraP2 26.3.1", "known_error": "In our tests on 28 metals, its plasma frequencies missed the measured ones by 13% in the median and were mostly too high, most of all in the magnets Fe and FeSn, at 1.7 and 2.6 times the measured."}, "notes": ["BoltzTraP2 interpolated the bands from 1245 irreducible k-points. The sums over the Fermi surface are at 300 K, without spin–orbit coupling. The plasma frequency is Drude's, unscreened. All electrons are taken to have one mean free path λ, which isn't calculated. Correlations that make electrons heavier are left out."], "structure": {"cell": {"a": 4.772, "c": 12.163}, "sites": [["Ca", "2g", 0, 0, 0.3129], ["Au", "1a", 0, 0, 0], ["In", "2e", 0, 0.5, 0.5], ["In", "2h", 0.5, 0.5, 0.3069], ["In", "4i", 0, 0.5, 0.1304]], "relaxed_in": "r²SCAN", "starting_structure": "a calculated one from the Alexandria database"}, "values": {"plasma_frequency_eV": 5.63, "rms_fermi_velocity_1e5_m_per_s": 8.55, "resistivity_times_mean_free_path_1e-16_ohm_m2": 14.2, "lowest_plasma_frequency_eV": 4.89, "highest_plasma_frequency_eV": 5.96, "resistivity_times_mean_free_path_along_best_axis_1e-16_ohm_m2": 13.1, "resistivity_times_mean_free_path_along_worst_axis_1e-16_ohm_m2": 17.0}, "ground_state": {"method": "r²SCAN", "program": "dft", "energy_above_hull_meV_per_atom": 35, "magnetic_order": "none"}, "notes_on_the_results": {"notes": ["The plasma frequency is 5.96 eV in the ab plane and 4.89 along c, with a root mean square of 5.63. On their own k-mesh, these sums have 0.42 states per eV and atom at the Fermi level.", "The resistivity times λ is 13.1 × 10⁻¹⁶ Ω m² in the ab plane and 17.0 along c, with a harmonic mean of 14.2."]}, "run_times": {"this_property": ["r²SCAN single point with band energies (11 atoms, 192 k-points, bands at 40 k-points): 16 s on 4 vCPUs (AMD EPYC).", "r²SCAN single point with band energies, 8 runs (11 atoms, 192 k-points): from 11 s (bands at 192 k-points) to 46 s (bands at 1,245 k-points) on 16 vCPUs (AMD EPYC), summing to 2.9 min.", "BoltzTraP2, band interpolation and Boltzmann transport, 5 runs (11 atoms): from 9 s (6 bands, 40 irreducible k-points) to 22 s (7 bands, 1,245 irreducible k-points) on 4 vCPUs (AMD EPYC), summing to 64 s.", "Together these used 51 vCPU-minutes."]}}